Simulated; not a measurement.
{"formula": "Ba3Mo2O9", "space_group": "R-3c", "property": "shifts of the vibrations at Γ with pressure", "method": {"name": "harmonic modes at Γ, from force constants by perturbation theory in r²SCAN, in cells with 2% less and more volume, with the shape and atoms relaxed", "program": "The DFT code, with our own scripts for the modes and their slopes", "known_error": "In our tests on 14 insulators without moments, half of 62 measured slopes, all under 10 cm⁻¹ per GPa, were met within 0.4, and nine in ten within 1.1."}, "notes": ["A Grüneisen parameter is −d ln ν/d ln V, and a slope is that times the frequency over the bulk modulus, both at zero pressure and 0 K.", "In our tests, two codes' Grüneisen parameters differed by up to 0.15 for lines above 170 cm⁻¹, and mostly by up to 0.4 for those from 90 to 150, and none under 90 was compared. For a line near 90 cm⁻¹ that pressure softens fast, they were −5.9 and −4.4.", "Polar modes are taken at their transverse frequencies.", "The remaining notes are on the crystal's structure and ground state.", "In a wide-gap oxide of Ti, V, Nb, Ta, Mo or W, the gap in r²SCAN is typically 0 to 15% below the measured edge of absorption, by our tests."], "structure": {"cell": {"a": 10.131, "c": 13.934}, "sites": [["Ba", "18e", 0.327, 0, 0.25], ["Mo", "12c", 0, 0, 0.1441], ["O", "18e", 0.8537, 0, 0.25], ["O", "36f", 0.0004, 0.161, 0.4102]], "relaxed_in": "r²SCAN", "starting_structure": "a calculated one from the Alexandria database"}, "values": {"highest_mode_slope_cm-1_per_GPa": 3.3, "highest_mode_gruneisen_parameter": 0.29, "least_gruneisen_parameter_of_modes_from_50_cm-1": -0.14, "modes": [{"frequency_cm-1": 53, "symmetry": "Eu", "allowed_in": "infrared", "gruneisen_parameter": 8.0, "slope_cm-1_per_GPa": 5.6, "kinetic_energy_and_motion": "Ba 50%, Mo 32%, O 18%"}, {"frequency_cm-1": 56, "symmetry": "Eg", "allowed_in": "Raman", "gruneisen_parameter": 6.2, "slope_cm-1_per_GPa": 4.6, "kinetic_energy_and_motion": "Ba 60%, Mo 32%"}, {"frequency_cm-1": 64, "symmetry": "Eg", "allowed_in": "Raman", "gruneisen_parameter": 3.8, "slope_cm-1_per_GPa": 3.1, "kinetic_energy_and_motion": "Ba 88%"}, {"frequency_cm-1": 71, "symmetry": "A2g", "allowed_in": "neither Raman nor infrared", "gruneisen_parameter": 3.2, "slope_cm-1_per_GPa": 3.0, "kinetic_energy_and_motion": "Ba 67%, O 17%, Mo 16%"}, {"frequency_cm-1": 73, "symmetry": "A2u", "allowed_in": "infrared", "gruneisen_parameter": 4.5, "slope_cm-1_per_GPa": 4.4, "kinetic_energy_and_motion": "Ba 64%, Mo 26%"}, {"frequency_cm-1": 74, "symmetry": "Eu", "allowed_in": "infrared", "gruneisen_parameter": 3.7, "slope_cm-1_per_GPa": 3.6, "kinetic_energy_and_motion": "Ba 91%"}, {"frequency_cm-1": 75, "symmetry": "A2g", "allowed_in": "neither Raman nor infrared", "gruneisen_parameter": 7.8, "slope_cm-1_per_GPa": 7.7, "kinetic_energy_and_motion": "O 90%; turns Mo₂O₉ groups"}, {"frequency_cm-1": 90, "symmetry": "A1g", "allowed_in": "Raman", "gruneisen_parameter": 2.1, "slope_cm-1_per_GPa": 2.6, "kinetic_energy_and_motion": "Ba 99%"}, {"frequency_cm-1": 93, "symmetry": "A2u", "allowed_in": "infrared", "gruneisen_parameter": 3.2, "slope_cm-1_per_GPa": 3.9, "kinetic_energy_and_motion": "Ba 79%"}, {"frequency_cm-1": 107, "symmetry": "Eg", "allowed_in": "Raman", "gruneisen_parameter": 2.2, "slope_cm-1_per_GPa": 3.1, "kinetic_energy_and_motion": "Ba 75%, Mo 15%"}, {"frequency_cm-1": 108, "symmetry": "A2g", "allowed_in": "neither Raman nor infrared", "gruneisen_parameter": 1.9, "slope_cm-1_per_GPa": 2.7, "kinetic_energy_and_motion": "Ba 89%"}, {"frequency_cm-1": 112, "symmetry": "Eg", "allowed_in": "Raman", "gruneisen_parameter": 3.0, "slope_cm-1_per_GPa": 4.5, "kinetic_energy_and_motion": "Ba 38%, Mo 38%, O 24%"}, {"frequency_cm-1": 117, "symmetry": "A2g", "allowed_in": "neither Raman nor infrared", "gruneisen_parameter": 3.8, "slope_cm-1_per_GPa": 5.8, "kinetic_energy_and_motion": "Mo 42%, Ba 34%, O 24%; shifts Mo₂O₉ groups"}, {"frequency_cm-1": 121, "symmetry": "Eu", "allowed_in": "infrared", "gruneisen_parameter": 3.5, "slope_cm-1_per_GPa": 5.5, "kinetic_energy_and_motion": "Ba 44%, O 32%, Mo 24%"}, {"frequency_cm-1": 123, "symmetry": "Eu", "allowed_in": "infrared", "gruneisen_parameter": 3.8, "slope_cm-1_per_GPa": 6.2, "kinetic_energy_and_motion": "Ba 50%, O 37%"}, {"frequency_cm-1": 127, "symmetry": "A1u", "allowed_in": "neither Raman nor infrared", "gruneisen_parameter": 1.6, "slope_cm-1_per_GPa": 2.7, "kinetic_energy_and_motion": "Ba 98%"}, {"frequency_cm-1": 143, "symmetry": "Eg", "allowed_in": "Raman", "gruneisen_parameter": 2.4, "slope_cm-1_per_GPa": 4.5, "kinetic_energy_and_motion": "Mo 37%, Ba 34%, O 29%"}, {"frequency_cm-1": 144, "symmetry": "Eu", "allowed_in": "infrared", "gruneisen_parameter": 2.5, "slope_cm-1_per_GPa": 4.7, "kinetic_energy_and_motion": "O 63%, Mo 29%; turns Mo₂O₉ groups"}, {"frequency_cm-1": 158, "symmetry": "A2u", "allowed_in": "infrared", "gruneisen_parameter": 3.5, "slope_cm-1_per_GPa": 7.3, "kinetic_energy_and_motion": "O 99%; turns Mo₂O₉ groups"}, {"frequency_cm-1": 171, "symmetry": "Eg", "allowed_in": "Raman", "gruneisen_parameter": 3.06, "slope_cm-1_per_GPa": 6.9, "kinetic_energy_and_motion": "O 90%; turns Mo₂O₉ groups"}, {"frequency_cm-1": 187, "symmetry": "A1g", "allowed_in": "Raman", "gruneisen_parameter": 2.2, "slope_cm-1_per_GPa": 5.4, "kinetic_energy_and_motion": "O 100%; bends Mo₂O₉ groups"}, {"frequency_cm-1": 218, "symmetry": "A1u", "allowed_in": "neither Raman nor infrared", "gruneisen_parameter": 2.16, "slope_cm-1_per_GPa": 6.2, "kinetic_energy_and_motion": "O 98%; bends Mo₂O₉ groups"}, {"frequency_cm-1": 221, "symmetry": "A2u", "allowed_in": "infrared", "gruneisen_parameter": 1.37, "slope_cm-1_per_GPa": 4.0, "kinetic_energy_and_motion": "O 100%; bends Mo₂O₉ groups"}, {"frequency_cm-1": 228, "symmetry": "Eg", "allowed_in": "Raman", "gruneisen_parameter": 1.08, "slope_cm-1_per_GPa": 3.3, "kinetic_energy_and_motion": "O 97%; bends Mo₂O₉ groups"}, {"frequency_cm-1": 249, "symmetry": "Eu", "allowed_in": "infrared", "gruneisen_parameter": 1.32, "slope_cm-1_per_GPa": 4.3, "kinetic_energy_and_motion": "O 99%; bends Mo₂O₉ groups"}, {"frequency_cm-1": 250, "symmetry": "A1u", "allowed_in": "neither Raman nor infrared", "gruneisen_parameter": 0.67, "slope_cm-1_per_GPa": 2.2, "kinetic_energy_and_motion": "Mo 57%, O 43%; bends Mo₂O₉ groups"}, {"frequency_cm-1": 252, "symmetry": "A2g", "allowed_in": "neither Raman nor infrared", "gruneisen_parameter": 1.27, "slope_cm-1_per_GPa": 4.2, "kinetic_energy_and_motion": "O 100%; bends Mo₂O₉ groups"}, {"frequency_cm-1": 270, "symmetry": "A1g", "allowed_in": "Raman", "gruneisen_parameter": 1.04, "slope_cm-1_per_GPa": 3.7, "kinetic_energy_and_motion": "Mo 68%, O 31%; bends Mo₂O₉ groups"}, {"frequency_cm-1": 306, "symmetry": "Eg", "allowed_in": "Raman", "gruneisen_parameter": 0.46, "slope_cm-1_per_GPa": 1.9, "kinetic_energy_and_motion": "O 99%; bends Mo₂O₉ groups"}, {"frequency_cm-1": 315, "symmetry": "Eg", "allowed_in": "Raman", "gruneisen_parameter": 0.57, "slope_cm-1_per_GPa": 2.4, "kinetic_energy_and_motion": "O 94%; bends Mo₂O₉ groups"}, {"frequency_cm-1": 324, "symmetry": "Eu", "allowed_in": "infrared", "gruneisen_parameter": 0.7, "slope_cm-1_per_GPa": 3.0, "kinetic_energy_and_motion": "O 96%; bends Mo₂O₉ groups"}, {"frequency_cm-1": 326, "symmetry": "A2u", "allowed_in": "infrared", "gruneisen_parameter": -0.14, "slope_cm-1_per_GPa": -0.6, "kinetic_energy_and_motion": "O 77%, Mo 23%; bends Mo₂O₉ groups"}, {"frequency_cm-1": 336, "symmetry": "Eu", "allowed_in": "infrared", "gruneisen_parameter": 0.55, "slope_cm-1_per_GPa": 2.4, "kinetic_energy_and_motion": "O 89%; bends Mo₂O₉ groups"}, {"frequency_cm-1": 352, "symmetry": "A1u", "allowed_in": "neither Raman nor infrared", "gruneisen_parameter": -0.05, "slope_cm-1_per_GPa": -0.2, "kinetic_energy_and_motion": "O 67%, Mo 33%; bends Mo₂O₉ groups"}, {"frequency_cm-1": 377, "symmetry": "Eu", "allowed_in": "infrared", "gruneisen_parameter": 0.68, "slope_cm-1_per_GPa": 3.4, "kinetic_energy_and_motion": "O 83%, Mo 17%; stretches Mo–O"}, {"frequency_cm-1": 383, "symmetry": "A1g", "allowed_in": "Raman", "gruneisen_parameter": 0.35, "slope_cm-1_per_GPa": 1.8, "kinetic_energy_and_motion": "O 81%, Mo 19%; bends Mo₂O₉ groups"}, {"frequency_cm-1": 387, "symmetry": "A2g", "allowed_in": "neither Raman nor infrared", "gruneisen_parameter": 0.41, "slope_cm-1_per_GPa": 2.1, "kinetic_energy_and_motion": "O 89%; bends Mo₂O₉ groups"}, {"frequency_cm-1": 404, "symmetry": "Eg", "allowed_in": "Raman", "gruneisen_parameter": 0.58, "slope_cm-1_per_GPa": 3.1, "kinetic_energy_and_motion": "O 85%"}, {"frequency_cm-1": 467, "symmetry": "Eg", "allowed_in": "Raman", "gruneisen_parameter": 0.38, "slope_cm-1_per_GPa": 2.4, "kinetic_energy_and_motion": "O 100%; bends Mo₂O₉ groups"}, {"frequency_cm-1": 472, "symmetry": "Eu", "allowed_in": "infrared", "gruneisen_parameter": 0.42, "slope_cm-1_per_GPa": 2.6, "kinetic_energy_and_motion": "O 99%; bends Mo₂O₉ groups"}, {"frequency_cm-1": 478, "symmetry": "Eu", "allowed_in": "infrared", "gruneisen_parameter": 0.53, "slope_cm-1_per_GPa": 3.3, "kinetic_energy_and_motion": "O 99%; stretches Mo–O antisymmetrically"}, {"frequency_cm-1": 487, "symmetry": "Eg", "allowed_in": "Raman", "gruneisen_parameter": 0.57, "slope_cm-1_per_GPa": 3.6, "kinetic_energy_and_motion": "O 99%; stretches Mo–O antisymmetrically"}, {"frequency_cm-1": 503, "symmetry": "A2u", "allowed_in": "infrared", "gruneisen_parameter": 0.46, "slope_cm-1_per_GPa": 3.0, "kinetic_energy_and_motion": "O 87%; stretches Mo–O"}, {"frequency_cm-1": 527, "symmetry": "A2g", "allowed_in": "neither Raman nor infrared", "gruneisen_parameter": 0.44, "slope_cm-1_per_GPa": 3.0, "kinetic_energy_and_motion": "O 81%, Mo 19%; stretches Mo–O"}, {"frequency_cm-1": 550, "symmetry": "A1g", "allowed_in": "Raman", "gruneisen_parameter": 0.45, "slope_cm-1_per_GPa": 3.2, "kinetic_energy_and_motion": "O 92%; stretches Mo–O symmetrically"}, {"frequency_cm-1": 562, "symmetry": "A1u", "allowed_in": "neither Raman nor infrared", "gruneisen_parameter": 0.45, "slope_cm-1_per_GPa": 3.3, "kinetic_energy_and_motion": "O 95%; stretches Mo–O symmetrically"}, {"frequency_cm-1": 734, "symmetry": "Eg", "allowed_in": "Raman", "gruneisen_parameter": 0.3, "slope_cm-1_per_GPa": 2.9, "kinetic_energy_and_motion": "O 82%, Mo 18%; stretches Mo–O antisymmetrically"}, {"frequency_cm-1": 749, "symmetry": "Eu", "allowed_in": "infrared", "gruneisen_parameter": 0.34, "slope_cm-1_per_GPa": 3.4, "kinetic_energy_and_motion": "O 80%, Mo 20%; stretches Mo–O antisymmetrically"}, {"frequency_cm-1": 772, "symmetry": "Eg", "allowed_in": "Raman", "gruneisen_parameter": 0.3, "slope_cm-1_per_GPa": 3.0, "kinetic_energy_and_motion": "O 81%, Mo 18%; stretches Mo–O antisymmetrically"}, {"frequency_cm-1": 783, "symmetry": "Eu", "allowed_in": "infrared", "gruneisen_parameter": 0.35, "slope_cm-1_per_GPa": 3.6, "kinetic_energy_and_motion": "O 84%, Mo 16%; stretches Mo–O antisymmetrically"}, {"frequency_cm-1": 799, "symmetry": "A2u", "allowed_in": "infrared", "gruneisen_parameter": 0.3, "slope_cm-1_per_GPa": 3.2, "kinetic_energy_and_motion": "O 99%; stretches Mo–O symmetrically"}, {"frequency_cm-1": 803, "symmetry": "A2g", "allowed_in": "neither Raman nor infrared", "gruneisen_parameter": 0.31, "slope_cm-1_per_GPa": 3.3, "kinetic_energy_and_motion": "O 98%; stretches Mo–O symmetrically"}, {"frequency_cm-1": 837, "symmetry": "A1g", "allowed_in": "Raman", "gruneisen_parameter": 0.31, "slope_cm-1_per_GPa": 3.4, "kinetic_energy_and_motion": "O 96%; stretches Mo–O symmetrically"}, {"frequency_cm-1": 844, "symmetry": "A1u", "allowed_in": "neither Raman nor infrared", "gruneisen_parameter": 0.29, "slope_cm-1_per_GPa": 3.3, "kinetic_energy_and_motion": "O 95%; stretches Mo–O symmetrically"}], "bulk_modulus_GPa": 76, "percent_change_of_axes_for_1_percent_of_volume": {"a": 0.27, "c": 0.46}}, "ground_state": {"method": "r²SCAN", "program": "dft", "energy_above_hull_meV_per_atom": 8, "magnetic_order": "none"}, "notes_on_the_results": {"notes": ["A separate calculation of its harmonic spectrum, by frozen waves, found no imaginary mode at its own wavevectors."]}, "run_times": {"this_property": ["r²SCAN relaxation in a fixed cell, 5 runs (28 atoms, 108 k-points): from 9 s (1 step) to 21 s (5 steps) on 16 vCPUs (AMD EPYC), summing to 76 s.", "r²SCAN DFPT Γ-point phonons with their ground state, 3 runs (28 atoms, 3×3×3 k-mesh): 40 to 57 s each on 16 vCPUs (AMD EPYC), summing to 2.5 min.", "Together these used 61 vCPU-minutes."]}}